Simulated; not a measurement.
{"formula": "Ga2TiF8", "space_group": "C2/m", "property": "large polarons", "method": {"name": "r²SCAN+U (U = 1.4 eV on Ti), by Fröhlich's model and Feynman's solution of it, from the band masses, the Born charges and the vibrations at Γ", "program": "dft", "known_error": "In our tests on six simple semiconductors and halides, the electrons' coupling lay within 20% of the value that follows from measurements in five (listed by Devreese, arXiv:cond-mat/0004497) and was half of it in CuCl (whose measured phonon we took from memory), and holes, edges of d or f bands and compounds of Pb, Bi or Po weren't tested."}, "notes": ["Masses are in electron masses, at the polar phonons' energy from each band edge, and α is the Fröhlich coupling. The model leaves out short-range forces, which can trap a carrier whatever its α.", "Here k is in the reciprocal vectors of the cell that is given.", "The remaining notes are on the crystal's structure and ground state.", "In our tests on five chlorides and bromides, the gap in r²SCAN with a U was up to 1.5 eV too narrow. We have tested no fluoride, whose gap may be several eV too narrow."], "caution": "Some of these results are doubtful; see the notes after them.", "values": {"electron_frohlich_coupling": null, "electron_polaron_binding_meV": null, "electron_polaron_mass_m_e": null, "hole_frohlich_coupling": 4.96, "hole_polaron_binding_meV": 302, "hole_polaron_mass_m_e": null, "mean_longitudinal_polar_phonon_meV": 57}, "structure": {"cell": {"a": 8.358, "b": 6.844, "c": 5.111, "beta": 92.55}, "sites": [["Ga", "4i", 0.4448, 0, 0.7793], ["Ti", "2a", 0, 0, 0], ["F", "4i", 0.2053, 0, 0.8646], ["F", "4i", 0.3609, 0, 0.4353], ["F", "8j", 0.0649, 0.1973, 0.2379]], "relaxed_in": "r²SCAN+U (U = 1.4 eV on Ti)", "starting_structure": "a calculated one from the Alexandria database"}, "ground_state": {"method": "r²SCAN+U", "program": "dft", "energy_above_hull_meV_per_atom": 91, "magnetic_order": "none"}, "notes_on_the_results": {"notes": ["ε∞ is 2.96 and ε₀ is 13.0, and 1/ε∞ − 1/ε₀, as a mean over directions, is 0.253. The longitudinal polar modes that screen most lie between 25 and 84 meV. One mean stands for them only roughly.", "Electrons, at the zone-boundary point k = (0.5, 0.5, −0.5): the conductivity mass is 3.9, and α uses ⟨√m⟩² = 8.6. Summed over the polar modes, α is 11.78, and with a mean phonon of 56 meV the length √(ħ/2mω) is 2.8 Å. The polaron is bound by 989 meV, and its mass is 8500. With the band's anisotropy, the coupling is taken to add to the polaron's mass as α = 18.81 would in a round band. By direction and band, the masses run from about 1.4 to 89 or more, so one mass stands for them only roughly. The polaron's binding and mass are unsure, since so strongly coupled a carrier may well trap itself and hop, which a large polaron's model doesn't describe. None of these numbers for the electrons counts as a value, since in r²SCAN+U another valley at the zone-boundary point k = (0.5, 0.5, 0), or a flat stretch of the band, lies within 0.05 eV of their edge, and the model leaves that out.", "Holes, at the zone-boundary point k = (0.5, 0.5, −0.5): the conductivity mass is 1.4, and α uses ⟨√m⟩² = 1.5. Summed over the polar modes, α is 4.96, and with a mean phonon of 57 meV the length √(ħ/2mω) is 6.7 Å. The polaron is bound by 302 meV, and its mass is 7.0. With the band's anisotropy, the coupling is taken to add to the polaron's mass as α = 5.53 would in a round band. By direction and band, the masses run from about 0.78 to 2.7 or more, so one mass stands for them only roughly. The polaron's mass counts as no value, since at so strong a coupling it rises steeply with any error in α, and the carrier may trap itself."]}, "run_times": {"this_property": ["r²SCAN+U DFPT Γ-point phonons, permittivity and Born charges with their ground state (11 atoms, 96 k-points, further k-points of its own for the field's response): 27 s on 16 vCPUs (AMD EPYC).", "r²SCAN+U single point with band energies (11 atoms, 288 k-points, bands at 189 k-points): 10 s on 16 vCPUs (Intel Xeon).", "r²SCAN+U single point with band energies, 3 runs (11 atoms, 288 k-points): from 24 s (bands at 16 k-points) to 32 s (bands at 27 k-points) on 4 vCPUs (Intel Xeon), summing to 84 s.", "Together these used 15 vCPU-minutes."]}}